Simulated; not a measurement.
{"formula": "ScRuGa2", "space_group": "Fm-3m", "property": "Mössbauer parameters", "of": {"nucleus": "99Ru"}, "method": {"name": "r²SCAN", "program": "dft", "known_error": "In our tests its isomer shifts missed 11 measured ones by 0.06 mm/s on average, of a range of 1.9."}, "notes": ["The parameters are for atoms at rest. Velocities are for the γ ray of 89.4 keV.", "The isomer shift is against Ru metal, from the density at the nucleus by a straight line that is fitted to the measured shifts of 11 sites. Four of those are complex ions, which we calculated in salts of our own choice."], "values": {"sites": {"Ru": {"isomer_shift_mm_per_s": -0.46, "quadrupole_coupling_mm_per_s": 0}}}, "structure": {"cell": {"a": 6.252}, "sites": [["Sc", "4a", 0, 0, 0], ["Ru", "4b", 0.5, 0.5, 0.5], ["Ga", "8c", 0.25, 0.25, 0.25]], "relaxed_in": "r²SCAN", "starting_structure": "a calculated one from the Alexandria database"}, "ground_state": {"method": "r²SCAN", "program": "dft", "energy_above_hull_meV_per_atom": 74, "magnetic_order": "none"}, "notes_on_the_results": {"notes": ["By Löwdin's projections, Ru's d orbitals hold 7.49 electrons. These counts move charge from anions to cations, so they compare only between sites with like neighbours, and to about 0.03 electron.", "The remaining notes are on the crystal's structure and ground state.", "Another structure of this formula, one from Alexandria in space group P2_1/m, lies 51 meV per atom below the crystal."]}, "run_times": {"this_property": ["r²SCAN single point with electric field gradients, 2 runs (4 atoms): 14 s (19×19×19 k-mesh) and 28 s (25×25×25 k-mesh) on 4 vCPUs (Intel Xeon).", "r²SCAN single point (4 atoms, 15×15×15 k-mesh): 11 s on 4 vCPUs (Intel Xeon).", "Together these used 3.5 vCPU-minutes."]}}